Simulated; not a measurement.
{"formula": "RbLiNd2Mo4O16", "space_group": "C2/c", "property": "refractive index and optical absorption", "method": {"name": "r²SCAN by independent particles, moved to HSE06's gap, without excitons, local fields, phonons or spin–orbit coupling", "program": "our DFT code", "known_error": "We have no test with 4f electrons held in the core, and in our tests on 54 other crystals with direct gaps over 1.2 eV, it missed the refractive index measured below the gap by 3% on average."}, "notes": ["The 4f electrons of Nd are held in the core, so every transition from or to them is missing, and the real crystal can absorb light below these onsets.", "The onsets share the error of HSE06's gap. In our tests on 35 oxides of early transition metals to which it gave over 4 eV, HSE06's gap was always wider than the measured one, mostly an edge of absorption, by 1.0 eV on average.", "The remaining notes are on the crystal's structure and ground state.", "Nd is calculated as trivalent, with its 4f electrons held in the core, so their moment and levels are left out. Its PAW file is pslibrary's, regenerated with an added f projector that was set by agreement with VASP.", "The gap in r²SCAN is usually too narrow, but the 4f levels that are left out, above all Pr's and Tb's, can really lie inside a wide gap, and make the real one narrower still."], "structure": {"cell": {"a": 5.32, "b": 13.006, "c": 19.64, "beta": 93.24}, "sites": [["Rb", "4e", 0, 0.0343, 0.25], ["Li", "4e", 0, 0.3152, 0.25], ["Nd", "8f", 0.0007, 0.1464, 0.4664], ["Mo", "8f", 0.01, 0.2527, 0.6495], ["Mo", "8f", 0.0164, 0.4379, 0.093], ["O", "8f", 0.106, 0.4075, 0.3296], ["O", "8f", 0.1313, 0.1375, 0.8297], ["O", "8f", 0.1499, 0.3343, 0.0431], ["O", "8f", 0.169, 0.239, 0.5693], ["O", "8f", 0.2228, 0.4567, 0.6024], ["O", "8f", 0.2294, 0.2871, 0.7146], ["O", "8f", 0.2455, 0.0198, 0.54], ["O", "8f", 0.2366, 0.3444, 0.8651]], "relaxed_in": "r²SCAN", "starting_structure": "a calculated one from the Materials Project"}, "values": {"refractive_index_at_long_wavelengths": 2.03, "electronic_permittivity": 4.14, "refractive_index_at_589_nm": 2.08, "refractive_index_at_589_nm_by_polarisation": {"along b": 2.07, "at 29° from c": 2.08, "at 32° from a": 2.11}, "birefringence_at_long_wavelengths": 0.037, "birefringence_at_589_nm": 0.04, "abbe_number": 29, "onset_of_direct_absorption_at_1_per_μm_eV": 4.92, "onset_above_band_gap_eV": 0.12, "onset_of_direct_absorption_at_10_per_μm_eV": 5.11, "direct_absorption_at_589_nm_per_μm": 0, "efficiency_of_an_ideal_solar_cell_0.5_μm_thick_by_direct_absorption_percent": 0.0}, "ground_state": {"method": "r²SCAN", "program": "our DFT code", "energy_above_hull_meV_per_atom": 0, "magnetic_order_without_4f_moments": "none"}, "notes_on_the_results": {"notes": ["Every transition is moved up by 1.07 eV, which makes the least direct gap 4.83 eV, as in HSE06. The band gap in HSE06 is 4.80 eV, and without phonons nothing is absorbed between the two.", "The transition across r²SCAN's least direct gap, at Γ, is forbidden or nearly so: its Kane energy 2|p|²/m is under 0.01 eV. The first transition at that point whose mean Kane energy is 1 eV or more lies 0.72 eV higher.", "Some polarisation reaches 1 per μm at 4.89 eV, and at 5.00 eV all of them do, a spread of 0.11 eV. The first polarisation lies at 26° from c and the last at 36° from a, 84° apart.", "Up to 12 eV, the mean ε₂, smoothed by 0.1 eV, has peaks of 6.5 at 6.0 eV and 6.5 at 9.1 eV."]}, "run_times": {"this_property": ["Our DFT code, HSE06 single point with band energies (48 atoms, 12 k-points, bands at 4 k-points): 4.2 min on 32 vCPUs (AMD EPYC).", "Our DFT code, r²SCAN single point with independent-particle optics (48 atoms, 40 k-points, 20-point k-mesh for the optics, 390 bands, k·p interpolation between the k-points): 91 s on 16 vCPUs (AMD EPYC).", "Our DFT code, r²SCAN single point with independent-particle optics (48 atoms, 40 k-points, 1 k-point for the optics, 143 empty bands): 61 s on 16 vCPUs (AMD EPYC).", "Together these used 2.9 vCPU-hours."]}}